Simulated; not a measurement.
{"material": "amorphous Hf₅₈Al₂₁Sc₁₃Ta₈ oxide", "family": "amorphous high-κ oxides", "design": {"base": "Hf", "second": "Sc", "second_percent": 13, "third": "Ta", "third_percent": 8, "fourth": "Al", "fourth_percent": 21, "nitrogen": 0}, "nominal_atomic_percent": {"Al": 7.32, "Hf": 20.21, "O": 65.16, "Sc": 4.53, "Ta": 2.79}, "method": "One cell of this glass, which learned potentials quenched from the melt and DFT then relaxed. One cell's values scatter about the glass's. Springs kept the hot anions from pairing. So fast a quench leaves more disorder than a real glass has, and the composition may really crystallise or unmix. VASP then calculated the cells in r²SCAN+rVV10 at one k-point, without spin. A cell counts as relaxed if no force is over 0.15 eV/Å. A learned potential proposes how the ions follow a strain or a field, and directions in which it slides are pinned. That can leave one cell's modulus a fifth too high. The moduli are Voigt's averages, an upper bound. Neighbours are counted within 1.32 times the cation's usual distance to its three nearest anions, and their means are over the cations. The mean bond length averages each kind of bond's median. The formation energy is from the elements' crystals and molecules, whose runs had their own cutoff and k-meshes, with no correction. The electrons' responses are plain r²SCAN's. The spectrum is of independent electrons on a finer mesh, with the empty bands raised by HSE06's shift. Tauc's line is fitted where α is 30,000 to 200,000 per cm, and no gap is given where it ends well below the cells' lowest transitions. The index is at 633 nm, from ε∞ in a finite field, with that spectrum's dispersion.", "check_against_measurements": {"summary": "Against measurements on dense films and bulk glasses of oxides and oxynitrides, this method's mean error, and its root-mean-square error in a change, were: density 1% low and 5% (45 cases); Young's modulus 18% low and 21% (29 cases); index 1% high and 3% (34 cases); dielectric constant κ 3% low and 37% (76 cases); Tauc gap 13% low and 23% (31 cases, and 1 with no value). Over amorphous materials of all sorts, they were 1% high and 2% for 50 bond lengths, and 1% high and 13% for 53 coordination numbers. No formation energy or thermal conductivity was compared.", "properties": {"density": {"bar": "met", "least_change_taken_as_resolved": "12%"}, "Young's modulus": {"bar": "missed, with an error in a change of 21% (23% among films), against a bar of 11% and 64% for predicting no change", "least_change_taken_as_resolved": "26%"}, "refractive index": {"bar": "missed, with an error in a change of 4.1% among films, against a bar of 3.5% and 19% for predicting no change", "least_change_taken_as_resolved": "7%"}, "dielectric constant κ": {"bar": "missed, with an error in a change of 37% (45% among films), against a bar of 15% and 90% for predicting no change", "least_change_taken_as_resolved": "57%"}, "Tauc gap": {"bar": "missed, with an error in a change of 23%, against a bar of 9% and 39% for predicting no change", "least_change_taken_as_resolved": "26%"}, "mean bond length": {"bar": "missed, with an error in a change of 2.7% among films, against a bar of 2% and 22% for predicting no change", "least_change_taken_as_resolved": "4%"}, "mean coordination number": {"bar": "missed, with an error in a change of 13% (15% among films), against a bar of 10% and 69% for predicting no change", "least_change_taken_as_resolved": "17%"}}}, "atoms_in_the_cell": {"Al": 7, "Hf": 21, "O": 65, "Sc": 5, "Ta": 2}, "density_g_per_cm3": 7.84, "youngs_modulus_gpa": 149.607, "mean_coordination": 6.057, "mean_bond_length_angstrom": 2.053, "formation_energy_ev_per_atom": -3.611, "static_dielectric_constant": 17.681, "refractive_index": 2.045, "tauc_gap_ev": 5.281, "bulk_modulus_gpa": 145.717, "shear_modulus_gpa": 56.291, "electronic_dielectric_constant": 4.063, "hse06_gap_between_levels_at_gamma_ev": 5.051, "failures": [], "structure_from_the_learned_potential": {"cubic_cell_side_angstrom": 10.583, "positions_angstrom": {"Al": [[0.892, 1.824, 7.655], [0.978, 5.816, 6.553], [3.441, 10.468, 9.154], [9.543, 0.735, 5.582], [2.08, 3.993, 9.795], [0.053, 9.457, 3.035], [3.954, 9.287, 4.429]], "Hf": [[0.755, 6.449, 0.898], [3.024, 6.417, 4.547], [9.2, 10.224, 8.355], [8.977, 6.661, 8.32], [9.377, 3.19, 10.143], [3.923, 5.173, 1.432], [1.034, 3.659, 2.107], [6.182, 8.05, 9.679], [3.057, 7.373, 9.222], [5.831, 6.906, 6.478], [8.426, 3.789, 6.702], [6.61, 10.507, 3.543], [2.136, 1.078, 4.502], [1.05, 0.484, 0.227], [6.43, 3.221, 1.224], [3.353, 9.044, 1.6], [3.42, 3.567, 6.618], [9.068, 8.619, 0.646], [1.271, 8.835, 6.735], [8.737, 4.609, 3.216], [6.17, 7.194, 2.596]], "O": [[5.358, 4.643, 0.192], [9.847, 2.354, 6.414], [9.278, 10.213, 1.985], [7.0, 5.158, 2.311], [1.406, 10.034, 2.005], [2.499, 9.866, 5.389], [9.855, 5.569, 6.723], [2.61, 9.129, 8.208], [8.434, 3.014, 1.568], [5.925, 8.638, 7.681], [7.935, 7.558, 6.644], [10.215, 3.199, 3.524], [6.649, 6.745, 4.603], [6.945, 5.269, 7.121], [4.711, 0.648, 8.14], [1.938, 0.952, 9.005], [0.148, 2.017, 1.1], [0.241, 0.131, 6.944], [9.929, 6.957, 10.174], [1.758, 3.491, 8.17], [10.068, 8.903, 4.69], [7.615, 3.88, 4.795], [10.134, 8.367, 7.716], [7.131, 8.148, 0.999], [1.73, 6.661, 7.929], [0.195, 0.605, 4.121], [2.062, 4.801, 5.613], [10.309, 9.8, 10.099], [8.295, 10.367, 6.534], [4.7, 3.437, 8.26], [10.141, 5.218, 1.956], [8.142, 8.696, 9.287], [2.322, 2.47, 3.079], [4.591, 5.887, 3.29], [7.252, 0.463, 8.927], [2.085, 7.999, 0.369], [4.481, 2.783, 5.175], [4.659, 7.108, 1.063], [7.264, 3.191, 9.876], [10.02, 1.649, 9.034], [1.362, 7.223, 5.486], [9.295, 6.235, 4.204], [2.632, 5.624, 10.296], [2.762, 3.273, 0.705], [9.079, 4.467, 8.687], [4.804, 3.538, 2.471], [8.21, 0.928, 4.273], [5.203, 1.934, 0.077], [4.517, 5.315, 5.864], [7.017, 2.469, 7.318], [2.847, 8.11, 3.322], [4.219, 7.802, 5.477], [3.624, 0.209, 3.253], [7.638, 8.692, 3.503], [4.383, 9.038, 10.003], [10.4, 7.898, 2.027], [6.186, 1.377, 2.306], [2.12, 1.967, 6.267], [7.284, 6.376, 9.479], [4.838, 6.593, 8.58], [0.501, 4.303, 10.57], [5.476, 10.243, 5.149], [3.136, 0.266, 0.455], [5.188, 8.987, 2.858], [2.076, 5.457, 2.435]], "Sc": [[5.565, 4.238, 4.386], [9.364, 1.522, 2.72], [3.905, 1.749, 1.848], [6.044, 4.913, 8.924], [6.311, 10.399, 6.965]], "Ta": [[8.573, 7.745, 4.885], [5.969, 1.923, 8.899]]}}, "structure_relaxed_by_dft": {"cubic_cell_side_angstrom": 10.562, "positions_angstrom": {"Al": [[0.87, 1.83, 7.624], [0.971, 5.787, 6.523], [3.412, 10.458, 9.127], [9.525, 0.709, 5.574], [2.067, 3.997, 9.774], [0.064, 9.447, 3.032], [3.949, 9.259, 4.411]], "Hf": [[0.77, 6.446, 0.904], [2.992, 6.389, 4.49], [9.175, 10.192, 8.342], [8.96, 6.643, 8.321], [9.36, 3.19, 10.137], [3.935, 5.178, 1.413], [1.038, 3.656, 2.126], [6.165, 8.019, 9.698], [3.052, 7.376, 9.193], [5.784, 6.898, 6.478], [8.399, 3.776, 6.688], [6.589, 10.473, 3.527], [2.144, 1.072, 4.489], [1.038, 0.507, 0.215], [6.432, 3.223, 1.229], [3.355, 9.05, 1.584], [3.403, 3.559, 6.598], [9.07, 8.605, 0.641], [1.255, 8.8, 6.696], [8.737, 4.622, 3.224], [6.188, 7.175, 2.603]], "O": [[5.359, 4.621, 0.177], [9.831, 2.334, 6.422], [9.262, 10.199, 1.98], [7.002, 5.167, 2.305], [1.407, 10.043, 1.993], [2.492, 9.836, 5.365], [9.824, 5.56, 6.705], [2.58, 9.128, 8.192], [8.44, 3.051, 1.571], [5.886, 8.619, 7.687], [7.878, 7.517, 6.676], [10.193, 3.194, 3.536], [6.641, 6.754, 4.615], [6.903, 5.227, 7.083], [4.693, 0.639, 8.127], [1.926, 0.984, 8.979], [0.142, 2.027, 1.116], [0.235, 0.119, 6.937], [9.917, 6.941, 10.164], [1.733, 3.519, 8.136], [10.076, 8.903, 4.703], [7.608, 3.861, 4.78], [10.097, 8.336, 7.68], [7.137, 8.139, 1.013], [1.73, 6.663, 7.881], [0.2, 0.62, 4.113], [2.037, 4.767, 5.564], [10.301, 9.774, 10.064], [8.272, 10.289, 6.509], [4.687, 3.404, 8.241], [10.155, 5.228, 1.995], [8.128, 8.663, 9.284], [2.334, 2.471, 3.077], [4.606, 5.893, 3.273], [7.237, 0.43, 8.902], [2.093, 7.987, 0.373], [4.472, 2.761, 5.16], [4.708, 7.088, 1.018], [7.259, 3.155, 9.865], [9.994, 1.642, 9.042], [1.349, 7.19, 5.451], [9.274, 6.249, 4.219], [2.633, 5.625, 10.267], [2.753, 3.278, 0.7], [9.042, 4.458, 8.677], [4.799, 3.546, 2.463], [8.189, 0.914, 4.284], [5.193, 1.927, 0.093], [4.477, 5.294, 5.852], [7.011, 2.446, 7.311], [2.837, 8.103, 3.298], [4.203, 7.772, 5.44], [3.636, 0.211, 3.23], [7.638, 8.678, 3.515], [4.362, 9.027, 9.982], [10.403, 7.894, 2.032], [6.23, 1.397, 2.305], [2.116, 1.956, 6.255], [7.265, 6.349, 9.466], [4.82, 6.56, 8.564], [0.497, 4.317, 0.003], [5.463, 10.191, 5.136], [3.127, 0.283, 0.432], [5.182, 8.964, 2.834], [2.104, 5.46, 2.444]], "Sc": [[5.56, 4.229, 4.388], [9.324, 1.529, 2.729], [3.895, 1.765, 1.832], [6.028, 4.891, 8.892], [6.28, 10.367, 6.954]], "Ta": [[8.558, 7.753, 4.933], [5.955, 1.907, 8.89]]}}, "run_times": ["melt and quench on the learned potential PET-MAD-S 1.6 (with VASP's single points, to correct its pressure), 6 runs (98 to 103 atoms): 3,973 to 4,304 s each on 4 vCPUs (Intel Xeon).", "r²SCAN+rVV10 relaxation in VASP, 6 runs (98 to 103 atoms): 418 to 1,370 s each on 16 vCPUs (AMD EPYC).", "r²SCAN response to a field in VASP, 4 runs (98 to 103 atoms): 975 to 2,135 s each on 16 vCPUs (AMD EPYC, Intel Xeon).", "r²SCAN+rVV10 force constants in VASP, 4 runs (98 to 103 atoms): 607 to 1,016 s each on 16 vCPUs (AMD EPYC, Intel Xeon).", "r²SCAN+rVV10 elastic constants in VASP, 6 runs (98 to 103 atoms): 890 to 2,615 s each on 16 vCPUs (AMD EPYC, Intel Xeon).", "HSE06 levels in VASP, 4 runs (98 to 103 atoms): 173 to 333 s each on 16 vCPUs (Intel Xeon).", "r²SCAN optical spectrum in VASP, 4 runs (98 to 103 atoms): 607 to 878 s each on 16 vCPUs (AMD EPYC, Intel Xeon)."]}